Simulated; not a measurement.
{"formula": "BaEuF5", "space_group": "C2/c", "property": "relaxed structure and formation energy", "method": {"name": "r²SCAN", "program": "dft", "known_error": "On oxides and halides in our tests, it missed measured formation enthalpies by 0.07 eV per atom and volumes by 1% on average. Its competing phases and elements may have used any of our builds. Put on one zero, their energies agreed within 0.13 meV per atom in nine of ten, but about one magnetic run in fifty ended in another state."}, "notes": ["A learned potential took the relaxation's first steps, and DFT finished it. No distortion of lower symmetry was looked for, except any that an order of spins or orbitals brings, so the crystal may be unstable against one.", "The hull is built from a list of measured and predicted phases of these elements, in the same method. Most of those were relaxed by a learned potential and then loosely by DFT, which in a few left the potential's cell as it was.", "A label such as F1 counts that element's sites, in the structure's order.", "The formation energy is relative to bcc Ba, distorted bcc Eu (antiferromagnetic in r²SCAN) and F₂ molecules.", "Our list of phases has no other structure of this formula, so none was compared.", "r²SCAN puts Eu's filled 4f levels too high, which narrows the gap of a compound of divalent Eu or closes it, and its volume can be 5% too small. It also binds trivalent Eu too weakly, by about 0.6 eV for each Eu atom beyond its usual error, in our test against measurement.", "Beside the open 4f shell of trivalent Ce, Eu or Yb, the gap in r²SCAN usually opens at the 4f levels, and was 4 to 8 times too narrow in our tests on five oxides.", "r²SCAN can choose the wrong magnetic order, or give one to a crystal that really has none."], "caution": "Some of these results are doubtful; see the notes after them.", "structure": {"cell": {"a": 4.465, "b": 16.386, "c": 5.95, "beta": 92.83}, "sites": [["Ba", "4e", 0, 0.1744, 0.25], ["Eu", "4e", 0, 0.4258, 0.25], ["F", "4e", 0, 0.8813, 0.25], ["F", "8f", 0.0128, 0.3139, 0.0086], ["F", "8f", 0.2263, 0.4628, 0.5976]], "relaxed_in": "r²SCAN", "before_relaxation": {"source": "a calculated one, made by putting other elements into a structure from the Materials Project or the Crystallography Open Database and relaxing it with the learned potential PET-OMat", "space_group": "C2/c", "cell": {"a": 4.549, "b": 16.613, "c": 6.042, "beta": 92.86}, "sites": [["Ba", "4e", 0, 0.174, 0.25], ["Eu", "4e", 0, 0.4255, 0.25], ["F", "4e", 0, 0.8813, 0.25], ["F", "8f", 0.0123, 0.3137, 0.0077], ["F", "8f", 0.2243, 0.463, 0.5962]]}}, "values": {"formation_energy_eV_per_atom": -4.102, "energy_above_hull_meV_per_atom": 0, "cohesive_energy_eV_per_atom": 5.33, "band_gap_eV": 1.01, "gap_is_direct": false, "least_direct_gap_eV": 1.02, "density_g_per_cm3": 5.87, "volume_Å3_per_atom": 15.53, "magnetic_order": "antiferromagnetic", "kind_of_order_is_decided_in_this_method": false, "net_moment_μB_per_formula_unit": 0.0, "dimensions_of_bonding": 3, "is_polar": false, "nearest_neighbours_Å": {"Eu–F": 2.29, "Ba–F": 2.69}, "neighbours": {"Ba": "10 F (8 at 2.69 to 2.73 and 2 at 3.11 Å)", "Eu": "8 F at 2.29 to 2.35 Å [EuF₈ square antiprism]", "F1": "2 Eu at 2.35 Å (144° apart) and 2 Ba at 3.11 Å", "F2": "1 Eu at 2.33 Å and 3 Ba (2 at 2.70 and 1 at 2.73 Å)", "F3": "2 Eu at 2.29 and 2.34 Å (112° apart) and 1 Ba at 2.69 Å"}, "shortest_distances_of_other_pairs_Å": {"Eu–Eu": 3.84, "Ba–Eu": 3.98}, "lowest_mixture_of_other_formulas": [{"formula": "BaEu2F8", "space_group": "C2/m", "share_of_atoms": 0.786, "formation_energy_eV_per_atom": -4.07, "structure_is_by_analogy": true}, {"formula": "BaF2", "space_group": "Fm-3m", "share_of_atoms": 0.214, "formation_energy_eV_per_atom": -4.183, "structure_is_from": "the Materials Project"}], "energy_above_that_mixture_meV_per_atom": -7}, "notes_on_the_results": {"notes": ["The lowest orders that were compared lie within 1 meV per magnetic atom of each other, so in this method the crystal would order only below about 10 K, if at all, unless other pairs of spins couple more strongly.", "Through its 10 F, Ba shares faces with 2 Eu, edges with 6 Ba and 3 Eu, and corners with 2 Ba and 2 Eu. Through its 8 F, Eu shares faces with 2 Ba, edges with 3 Ba and 2 Eu, and corners with 2 Ba and 2 Eu.", "The relaxed crystal is itself among the listed phases, one built by analogy with a form of BaYF₅.", "Its Eu has a moment of about 6 μB, which marks it as trivalent, or nearly so. The real trivalent ion has no moment in its ground state, since its orbital moment, which is left out here, cancels its spin. r²SCAN also puts its one empty majority-spin 4f level at or just above the Fermi level, which closes any real gap or makes it far too narrow.", "The magnetic order is undecided, since the lowest states are too close to rank with confidence.", "The gap depends on the order: in r²SCAN and on the same k-points, another state, with a net moment of 6.0 μB per formula unit, has a gap that is 0.07 eV narrower.", "The band gap is indirect, from a point near k = (0.28, 0, 0.26) to the zone-boundary point k = (0, 1, 0.5). The least direct gap lies at a point near k = (0.2, 1, 0.3). Here k is in the reciprocal axes of the conventional cell."]}, "run_times": {"relaxation_and_ground_state": ["The learned potential PET-OMat, first guess at the structure, which DFT may not use (14 atoms): 9 s on 4 vCPUs (AMD EPYC).", "r²SCAN single point (14 atoms, 40 k-points, spin-polarised): 19 s on 4 vCPUs (Intel Xeon).", "r²SCAN single point, 15 runs (spin-polarised): from 5 s (14 atoms, 108 k-points, light settings) to 38 s (14 atoms, 200 k-points) on 16 vCPUs, summing to 4.4 min.", "r²SCAN relaxation (14 atoms, 108 k-points, spin-polarised, 6 steps): 19 s on 16 vCPUs (Intel Xeon).", "r²SCAN single point with band energies, 2 runs (14 atoms, 200 k-points, spin-polarised): 18 s (bands at 48 k-points) and 39 s (bands at 122 k-points) on 16 vCPUs.", "Together these used 93 vCPU-minutes."]}}